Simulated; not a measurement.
{"formula": "MnAu2", "space_group": "Pnma", "property": "electric field gradients and quadrupole couplings", "method": {"name": "r²SCAN", "program": "dft", "known_error": "These runs use the DFT code's usual PAW data, as the ground state did."}, "notes": ["The gradients are for atoms at rest. Vzz is the tensor's principal value of largest size. A coupling is the size of eQVzz/h, for the isotope's tabulated quadrupole moment Q (Stone, IAEA, INDC(NDS)-0833, 2021). A site's number counts its element's sites in the structure's order.", "Spin–orbit coupling is left out, which can move the gradients at and beside Au. In our tests it moved some heavy elements' by next to nothing, and Bi's in Bi₂Se₃ by over half.", "The remaining notes are on the crystal's structure and ground state.", "r²SCAN can give a metal moments that are too large, or that the real one lacks, and can choose the wrong order.", "r²SCAN's large moments on Mn made several metals' volumes over 5% too large in our tests."], "caution": "Some of these results are doubtful; see the notes after them.", "values": {"sites": {"Mn": {"Vzz_1e21_V_per_m2": 1.1, "asymmetry": 0.93, "isotope": "55Mn", "quadrupole_coupling_size_MHz": 8.76, "highest_NQR_line_MHz": 2.34}, "Au1": {"Vzz_1e21_V_per_m2": -4.87, "asymmetry": 0.08, "isotope": "197Au", "quadrupole_coupling_size_MHz": 64.4, "highest_NQR_line_MHz": 32.2}, "Au2": {"Vzz_1e21_V_per_m2": 4.39, "asymmetry": 0.84, "isotope": "197Au", "quadrupole_coupling_size_MHz": 58.1, "highest_NQR_line_MHz": 32.3}}}, "structure": {"cell": {"a": 5.747, "b": 4.11, "c": 8.547}, "sites": [["Mn", "4c", 0.1407, 0.25, 0.0891], ["Au", "4c", 0.1067, 0.25, 0.7611], ["Au", "4c", 0.1453, 0.25, 0.4235]], "relaxed_in": "r²SCAN", "starting_structure": "a calculated one from the Alexandria database"}, "ground_state": {"method": "r²SCAN", "program": "dft", "energy_above_hull_meV_per_atom": 50, "magnetic_order": "antiferromagnetic"}, "notes_on_the_results": {"notes": ["By Löwdin's projections in the DFT code, Au1's d orbitals hold 9.74 electrons, and dxy + dx²−y² − (dxz + dyz)/2 − dz² is −0.01, with z along the axis of Vzz; Au2's d orbitals hold 9.72 electrons, and dxy + dx²−y² − (dxz + dyz)/2 − dz² is 0.00, with z along the axis of Vzz. These counts move charge from anions to cations, so they compare only between sites with like neighbours, and to about 0.03 electron. A positive imbalance makes Vzz more positive, but uneven p orbitals, which aren't counted, often outweigh it.", "The gradient at Au1 and Au2 is less sure than the known error says. Those of linear gold(I) were 11 to 38% too small, and those of square-planar gold(III) up to 1.9 mm/s off, most of all where the measured one is near zero.", "At Mn, a coarser mesh of k-points may change the gradient by up to a quarter, or by 0.04 × 10²¹ V/m² where it is small.", "The gradients are those of the magnetic state, whose order, uneven filling of the orbitals or slight distortion can give a site a gradient or an asymmetry that the structure's symmetry forbids. Where it makes a site's atoms differ, the largest is given. Vzz runs from −4.87 to −3.56 at Au1 and from +3.44 to +4.39 at Au2. An NQR line leaves out the hyperfine field of that order, which would split it.", "Where the asymmetry is near 1, Vzz's sign and axis say little.", "The remaining notes are on the crystal's structure and ground state.", "The crystal lies 50 meV per atom above another structure of this formula, one from the Materials Project in space group I4/mmm.", "In its magnetic order, a distortion strains the crystal by up to 0.4%, which is averaged out in the structure that is given."]}, "run_times": {"this_property": ["r²SCAN single point with electric field gradients (24 atoms, 480 k-points, spin-polarised): 2.1 min on 16 vCPUs (Intel Xeon).", "r²SCAN single point with electric field gradients on a coarser k-mesh as a check (24 atoms, 216 k-points, spin-polarised): 2.4 min on 16 vCPUs (Intel Xeon).", "r²SCAN single point (24 atoms, 216 k-points, spin-polarised): 7.3 min on 16 vCPUs (Intel Xeon).", "Together these used 3.2 vCPU-hours."]}}